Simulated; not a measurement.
{"material": "amorphous SiO₂/largely crystalline HfO₂ with an oxide layer of P, at 3.6×10¹⁴ cations/cm²", "family": "thinner and thicker dipole layers between amorphous silica and largely crystalline hafnia", "design": {"dopant": "P", "codopant": null, "share": 50, "cations": 4}, "added_cations_1e14_per_cm2": {"P": 3.63}, "method": "Learned potentials made this structure. NEP89 quenched the two films, and PET-MAD relaxed them, and then, with every mass set to 25 u, melted the middle of the stack at 5000 K, held it at 3200 K for 4.5 ps, cooled it to 1400 K in 9 ps and then to 100 K, and relaxed it. r²SCAN at 500 eV (PAW, Γ point, dipole correction) then relaxed it for up to 12 steps, towards 0.12 eV/Å. Atoms tagged 0 stayed where the potentials put them, and those tagged 2 moved as one body. The undoped stacks' and crystalline oxides' values were calculated beforehand in the DFT code, with the same PAW files. A threshold shift is the vacuum step of a blank, which is the same stack with a layer of HfO₂, less this stack's. In trials with P alone, at eight cations a cell, no chain of bonds joined the silica to the hafnia in 3 of 16 cells. The shift of such a cell is that of two separate faces with the oxide between them, and not of a bonded gate stack. The blank's layer has as many cations as this one. What HSE06 adds to the blank is taken from a blank with eight. No cell was tested for whether bonds still join the silica to the hafnia.", "check_against_measurements": "At this dose the method failed its check. With La, Al and Y, mean shifts from the blank were 0.165 V off, where predicting no shift gives 0.166, though the three came out in the measured order. From the stack with no layer, which wasn't the check's zero, they were 0.05 V off. The measured values were interpolated or scaled from other doses, and the other elements and quantities are unchecked at this one. No measured shift was compared for P.", "limits": "There is no silicon channel, gate metal or fixed charge, and the layer was put at the interface by hand. The potentials have no explicit long-range electrostatics. PET-MAD's energies favour large dipoles more than r²SCAN's do, so it probably exaggerates differences between layers. The slab's free faces can set its gap. The melt's height is fixed by an assumed volume for each oxide, which the added thickness mostly repeats.", "note": "This is one small glass. Its step scatters from glass to glass by 0.6 to 1.2 V, depending on the layer, so only the mean of many is a prediction. A state's shares are as the DFT code divides it among the atoms, and another division would give other shares.", "zero_of_the_shifts": "The blank only adds HfO₂ to HfO₂, which should shift nothing, yet its vacuum step lies 0.21 ± 0.05 V from that of the stack with no layer, for an unknown cause. So the zero of these shifts is unsure by about that much, and those from the blank were mostly more negative than the measured ones.", "threshold_shift_of_all_cells_V": {"mean": -0.43, "standard_error": 0.091, "cells": 123, "mean_from_the_stack_with_no_layer": -0.207}, "r2SCAN": {"vacuum_step_hafnia_less_silica_eV": -2.057, "slab_gap_eV": 3.477, "highest_filled_state_shares": {"O": 0.94, "Si": 0.0, "Hf": 0.01, "P": 0.05}, "lowest_empty_state_shares": {"O": 0.4, "Si": 0.0, "Hf": 0.6, "P": 0.0}, "threshold_shift_V": 1.057, "largest_force_left_eV_per_angstrom": 0.078, "dopants": {"P": {"effective_coordination_number": 3.87, "oxygen_bond_angstrom": 1.539, "share_of_its_oxygens_on_Si": 0.12, "share_of_its_oxygens_on_Hf": 0.75}}, "Si_O_Si_bridges": 44, "oxygens_on_one_Si": 8, "O_O_bonds": 0}, "structure_from_the_learned_potentials": {"cell_angstrom": [10.5, 10.5, 29.0], "elements": "O O Si O O O O Si Si O O Si O O O Si O O Si Si Si O O Si O O O Si O O Si Si O O O O O Si Si O O O Si Si O O Si O O Si O O O O O O O O O Si O Si Si O O O O Si Si O O Si O Hf O Hf O Hf Hf O O Hf Hf O O O O Hf O O O O O O O Hf O Hf O Hf O Hf O O Hf O O Hf O O O Hf O Hf O O O O O Hf O O O Hf O O O O Hf Hf O Hf Hf Hf O O O Hf O O O O O Hf P P O O O O O O O O O P O P", "tags": "01110100010100111001001000001100110001001010111011101010000110101111011111221112112122221122211211111212211122222222111112111212122112122221122211111111111111", "positions_angstrom": [[2.293, 9.936, 7.474], [8.072, 0.816, 9.932], [7.172, 9.289, 14.142], [2.082, 5.442, 11.143], [10.026, 10.475, 7.68], [9.912, 6.802, 12.249], [7.614, 9.796, 6.371], [3.198, 8.731, 6.88], [0.568, 2.601, 8.948], [4.472, 1.362, 12.624], [9.346, 1.275, 5.583], [4.926, 10.39, 12.231], [1.461, 1.271, 8.955], [9.196, 4.045, 5.714], [6.697, 5.151, 15.561], [5.892, 6.699, 10.049], [7.877, 8.105, 13.271], [6.15, 9.936, 8.526], [1.002, 10.329, 8.374], [6.689, 4.443, 11.819], [3.392, 6.002, 7.756], [3.493, 7.612, 8.033], [7.674, 5.465, 12.595], [0.441, 7.893, 6.08], [5.853, 1.203, 6.565], [0.282, 7.858, 7.721], [1.754, 5.787, 7.823], [6.083, 5.442, 7.022], [7.315, 7.278, 10.786], [5.916, 0.056, 10.989], [0.398, 6.431, 8.532], [9.341, 2.633, 6.503], [5.702, 5.281, 10.863], [3.709, 3.465, 11.258], [2.081, 8.043, 5.808], [0.166, 2.857, 7.406], [4.703, 9.292, 6.398], [2.878, 4.372, 10.178], [6.062, 10.117, 6.91], [10.09, 9.16, 5.499], [2.517, 3.561, 16.659], [6.029, 2.026, 9.026], [6.292, 5.124, 17.121], [9.2, 10.286, 6.274], [1.755, 9.308, 9.725], [1.642, 3.642, 9.482], [2.901, 8.587, 10.723], [9.614, 5.577, 7.936], [9.292, 1.604, 12.031], [4.222, 2.943, 12.721], [9.732, 2.791, 9.772], [6.267, 6.156, 8.465], [6.832, 8.725, 15.674], [4.55, 5.86, 6.555], [3.607, 9.644, 11.712], [10.116, 6.56, 5.568], [7.469, 5.895, 6.249], [5.995, 3.833, 7.026], [8.076, 2.392, 7.483], [6.504, 0.571, 9.625], [5.754, 9.662, 13.423], [9.087, 5.544, 6.36], [8.598, 2.151, 10.669], [3.85, 4.76, 8.726], [1.911, 7.779, 11.747], [5.766, 3.667, 12.966], [4.48, 7.6, 10.343], [0.882, 6.557, 11.47], [6.465, 2.39, 7.508], [7.494, 3.275, 11.036], [0.178, 6.678, 10.031], [8.251, 6.948, 12.172], [6.202, 1.722, 19.417], [1.261, 1.624, 19.651], [4.655, 0.513, 21.492], [8.147, 1.774, 23.071], [10.04, 9.825, 19.837], [1.209, 5.475, 19.272], [9.439, 3.615, 18.038], [6.393, 2.926, 23.5], [4.288, 1.39, 17.693], [4.646, 6.365, 19.513], [9.893, 4.36, 21.968], [8.558, 2.882, 13.993], [4.654, 5.762, 21.486], [9.9, 0.484, 23.445], [1.143, 0.518, 21.487], [4.649, 7.022, 23.068], [7.734, 10.335, 17.469], [5.234, 6.208, 17.636], [9.902, 8.175, 23.498], [8.15, 8.49, 21.685], [4.652, 8.489, 21.679], [0.05, 10.352, 16.003], [5.922, 4.512, 19.821], [4.648, 1.775, 23.071], [9.376, 1.959, 19.118], [4.713, 3.114, 19.052], [0.948, 3.403, 18.992], [3.71, 2.078, 15.827], [2.904, 9.678, 19.832], [1.144, 1.775, 23.07], [1.07, 4.719, 14.841], [1.144, 3.242, 21.678], [1.146, 7.026, 23.065], [1.333, 0.547, 17.995], [2.549, 7.076, 19.253], [9.308, 1.313, 15.413], [6.403, 0.484, 23.442], [4.647, 3.236, 21.676], [2.896, 5.733, 23.43], [9.9, 9.612, 21.971], [8.142, 5.768, 21.487], [2.895, 4.356, 21.966], [8.144, 3.241, 21.68], [1.138, 5.766, 21.485], [10.354, 7.159, 19.219], [3.196, 4.643, 19.722], [6.444, 9.786, 19.942], [6.842, 3.248, 15.06], [0.563, 5.125, 17.3], [2.897, 8.172, 23.496], [0.107, 2.922, 16.442], [7.919, 0.598, 19.384], [3.178, 1.893, 19.839], [6.398, 5.733, 23.444], [5.501, 3.678, 17.213], [6.397, 8.174, 23.501], [1.172, 8.688, 19.129], [6.402, 9.608, 21.974], [8.155, 0.517, 21.489], [4.683, 0.101, 19.199], [8.219, 6.549, 19.391], [6.396, 4.359, 21.97], [5.546, 1.843, 15.172], [9.894, 2.926, 23.498], [2.897, 0.483, 23.438], [8.148, 7.022, 23.072], [2.896, 2.924, 23.496], [1.654, 8.839, 17.132], [8.128, 2.607, 16.554], [1.149, 8.492, 21.674], [9.893, 5.734, 23.44], [2.9, 9.608, 21.971], [1.426, 10.277, 16.643], [1.15, 4.127, 16.165], [9.642, 4.829, 19.76], [8.117, 0.072, 14.431], [2.502, 0.387, 15.758], [10.369, 3.874, 12.383], [5.464, 9.248, 17.701], [0.188, 1.804, 14.001], [3.423, 3.138, 14.082], [7.785, 5.111, 17.949], [6.422, 7.089, 19.963], [9.859, 2.682, 13.045], [7.734, 7.905, 17.845], [6.906, 9.022, 17.205]]}, "structure_after_r2SCAN": {"cell_angstrom": [10.5, 10.5, 29.0], "elements": "O O Si O O O O Si Si O O Si O O O Si O O Si Si Si O O Si O O O Si O O Si Si O O O O O Si Si O O O Si Si O O Si O O Si O O O O O O O O O Si O Si Si O O O O Si Si O O Si O Hf O Hf O Hf Hf O O Hf Hf O O O O Hf O O O O O O O Hf O Hf O Hf O Hf O O Hf O O Hf O O O Hf O Hf O O O O O Hf O O O Hf O O O O Hf Hf O Hf Hf Hf O O O Hf O O O O O Hf P P O O O O O O O O O P O P", "tags": "01110100010100111001001000001100110001001010111011101010000110101111011111221112112122221122211211111212211122222222111112111212122112122221122211111111111111", "positions_angstrom": [[2.293, 9.936, 7.474], [8.074, 0.804, 9.9], [7.117, 9.276, 14.105], [2.07, 5.427, 11.146], [10.026, 10.475, 7.68], [9.896, 6.776, 12.247], [7.614, 9.796, 6.371], [3.198, 8.731, 6.88], [0.568, 2.601, 8.948], [4.406, 1.356, 12.637], [9.346, 1.275, 5.583], [4.894, 10.401, 12.208], [1.461, 1.271, 8.955], [9.196, 4.045, 5.714], [6.609, 5.179, 15.488], [5.876, 6.697, 10.044], [7.847, 8.087, 13.266], [6.15, 9.936, 8.526], [1.002, 10.329, 8.374], [6.68, 4.434, 11.78], [3.392, 6.002, 7.756], [3.493, 7.612, 8.033], [7.654, 5.446, 12.584], [0.441, 7.893, 6.08], [5.853, 1.203, 6.565], [0.282, 7.858, 7.721], [1.754, 5.787, 7.823], [6.083, 5.442, 7.022], [7.296, 7.271, 10.788], [5.915, 0.11, 10.999], [0.398, 6.431, 8.532], [9.341, 2.633, 6.503], [5.686, 5.274, 10.842], [3.703, 3.446, 11.215], [2.081, 8.043, 5.808], [0.166, 2.857, 7.406], [4.703, 9.292, 6.398], [2.87, 4.374, 10.161], [6.062, 10.117, 6.91], [10.09, 9.16, 5.499], [2.435, 3.613, 16.597], [6.029, 2.026, 9.026], [6.187, 5.167, 17.042], [9.2, 10.286, 6.274], [1.74, 9.288, 9.708], [1.635, 3.652, 9.463], [2.885, 8.575, 10.704], [9.614, 5.577, 7.936], [9.248, 1.582, 12.011], [4.199, 2.947, 12.681], [9.734, 2.788, 9.772], [6.267, 6.156, 8.465], [6.741, 8.736, 15.632], [4.55, 5.86, 6.555], [3.592, 9.654, 11.661], [10.116, 6.56, 5.568], [7.469, 5.895, 6.249], [5.995, 3.833, 7.026], [8.076, 2.392, 7.483], [6.502, 0.574, 9.617], [5.704, 9.643, 13.388], [9.087, 5.544, 6.36], [8.586, 2.141, 10.64], [3.85, 4.76, 8.726], [1.904, 7.772, 11.741], [5.754, 3.643, 12.921], [4.459, 7.584, 10.331], [0.873, 6.548, 11.469], [6.465, 2.39, 7.508], [7.483, 3.27, 10.998], [0.18, 6.684, 10.029], [8.233, 6.93, 12.167], [6.06, 1.789, 19.356], [1.13, 1.671, 19.569], [4.541, 0.564, 21.408], [8.033, 1.826, 22.987], [9.963, 9.887, 19.764], [1.099, 5.522, 19.186], [9.339, 3.662, 17.951], [6.279, 2.977, 23.416], [4.17, 1.454, 17.628], [4.555, 6.431, 19.434], [9.779, 4.411, 21.884], [8.502, 2.876, 13.954], [4.54, 5.813, 21.402], [9.786, 0.535, 23.361], [1.029, 0.569, 21.403], [4.535, 7.073, 22.984], [7.618, 10.388, 17.402], [5.15, 6.267, 17.564], [9.788, 8.226, 23.414], [8.036, 8.542, 21.6], [4.538, 8.54, 21.595], [-0.027, 10.376, 15.954], [5.801, 4.569, 19.74], [4.534, 1.826, 22.987], [9.274, 2.017, 19.052], [4.564, 3.18, 18.975], [0.85, 3.451, 18.912], [3.636, 2.13, 15.752], [2.807, 9.71, 19.763], [1.03, 1.826, 22.985], [1.009, 4.776, 14.775], [1.03, 3.293, 21.594], [1.032, 7.076, 22.98], [1.26, 0.573, 17.923], [2.434, 7.121, 19.176], [9.22, 1.318, 15.37], [6.289, 0.535, 23.358], [4.533, 3.287, 21.592], [2.782, 5.784, 23.346], [9.786, 9.663, 21.887], [8.028, 5.819, 21.403], [2.781, 4.406, 21.881], [8.03, 3.292, 21.596], [1.024, 5.817, 21.4], [10.243, 7.21, 19.14], [3.079, 4.69, 19.657], [6.336, 9.861, 19.863], [6.772, 3.282, 14.993], [0.466, 5.18, 17.22], [2.783, 8.224, 23.412], [0.024, 2.977, 16.369], [7.778, 0.695, 19.305], [3.056, 1.925, 19.766], [6.284, 5.784, 23.36], [5.372, 3.736, 17.144], [6.283, 8.225, 23.417], [1.077, 8.732, 19.036], [6.288, 9.659, 21.889], [8.041, 0.568, 21.405], [4.555, 0.168, 19.128], [8.112, 6.593, 19.316], [6.282, 4.41, 21.886], [5.483, 1.875, 15.148], [9.78, 2.977, 23.414], [2.783, 0.534, 23.354], [8.034, 7.073, 22.988], [2.782, 2.975, 23.412], [1.607, 8.874, 17.045], [8.041, 2.63, 16.51], [1.035, 8.543, 21.59], [9.779, 5.785, 23.356], [2.786, 9.659, 21.887], [1.362, 10.311, 16.566], [1.07, 4.178, 16.097], [9.536, 4.874, 19.683], [8.049, 0.07, 14.392], [2.425, 0.438, 15.681], [10.327, 3.851, 12.353], [5.353, 9.299, 17.634], [0.133, 1.794, 13.981], [3.39, 3.206, 14.027], [7.675, 5.154, 17.878], [6.316, 7.15, 19.908], [9.811, 2.664, 13.016], [7.624, 7.96, 17.805], [6.796, 9.069, 17.151]]}, "run_times": ["melt and quench of 2 cells with the learned potential PET-MAD, 64 runs (158 atoms): 2,179 to 6,415 s each on 4 vCPUs (AMD EPYC, Intel Xeon).", "r²SCAN relaxation, 128 runs (158 atoms): 103 to 735 s each on 16 vCPUs (AMD EPYC, Intel Xeon).", "HSE06 single point, 4 runs (158 atoms): 361 to 470 s each on 16 vCPUs (AMD EPYC)."]}